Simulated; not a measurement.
{"property": "adsorption energy", "adsorbate": "HBr", "adsorbate_name": "hydrogen bromide", "adsorbate_formula": "HBr", "surface": "bare β-Ga₂O₃(010)", "series": ["Adsorption of the hydrides of Ge, As, Se and Br on bare β-Ga₂O₃(010), changing the element", "Adsorption of the hydrogen halides on bare β-Ga₂O₃(010), changing the halogen", "Adsorption of HBr on bare oxides, changing the oxide", "Adsorption of HBr on β-Ga₂O₃(010), changing how the surface is ended"], "definition": "The energy of the slab with one adsorbate, less those of the relaxed clean slab and the free adsorbate, so that a negative one means binding. It has no zero-point, thermal or spin–orbit term.", "method": "Plane-wave PAW DFT, with a dipole correction and Gaussian smearing of 0.01 eV, extrapolated to none. r²SCAN+rVV10 relaxed the slabs at a cutoff of 570 eV with the Γ point. rev-vdW-DF2, RPBE-D3, HSE06-D3 and ωB97M-V are self-consistent single points on those structures, at 510 eV (570 for ωB97M-V). D3 is the dftd3 library's, with zero damping for RPBE and Becke–Johnson damping for HSE06. The free adsorbate is in a box, at Γ. The DFT code's cutoffs are the middle of a smooth edge, and its single points have its search for lower electronic states. The slab's runs have no spin, and that with the adsorbate was tested for a magnetic state.", "slab": "The slab was cut from the bulk crystal, with 6 planes, of which the lowest 2 are held. Its back is bare and relaxed. Its cell has 48 Ga and 72 O, and one adsorbate on one side, which is 0.73 per nm².", "search": "The learned potential PET-MAD with D3 proposed poses from 80 starts and 24 further moves, and a second search proposed other sites for a product. DFT took a few steps in 11 trials, and went on to relax 5. The search was for the whole molecule, and didn't look for its reactions, whose products may lie much lower. Starts were put in contact, so a barrier may lie between the gas and a structure here.", "known_errors": "Against 25 measured energies of small molecules on bare MgO, TiO₂ and ZnO, r²SCAN+rVV10 passed our check. It missed them by 0.12 eV on average (20% of their mean), always binding too strongly, and changes between like cases by 0.08 eV (23%). The other methods' errors in the energies were 9% in rev-vdW-DF2, 17% in RPBE-D3, 24% in HSE06-D3 and 19% in ωB97M-V. None of those adsorbates had Br, so this case counts as unchecked. In 76 adsorptions of molecules on silicon and, less often, its oxide and nitride, mostly weak ones, the mean differences from our values corrected to CCSD(T) were 8% (0.05 eV) for r²SCAN+rVV10, 10% for rev-vdW-DF2, 12% for ωB97M-V, 15% for RPBE-D3 and 17% for HSE06-D3. In 70 random cases, two searches that were at least as thorough as this one differed by over 0.05 eV in five (by up to 1.2 eV, or about 50%), and in a sixth only one of them found a minimum with the molecule whole. So a lower structure is missed in a few per cent or more. In 25 cases, 1.3 to 2 times the area moved the energy by 0.02 eV on average (1%), and 0.19 at most. In 27 cases on nine crystalline faces, a slab half as thick again moved it by 0.01 eV on average (1%) and 0.08 at most, but on rutile TiO₂(110) the thickness moved it by up to 0.3 eV (12%).", "notes": ["The energies here count from a higher, metastable form."], "adsorption_energy_eV": {"r²SCAN+rVV10": -0.74, "rev-vdW-DF2": -0.62, "RPBE-D3": -0.54, "HSE06-D3": -0.73, "ωB97M-V": -0.7}, "agreement": "The 5 functionals agree on the sign. They span 0.20 eV, or 27% of r²SCAN+rVV10's value.", "lower_product_from_another_start": {"about": "So in r²SCAN+rVV10 the whole adsorbate is at best metastable. The barrier to this wasn't calculated and may be high, and other products may lie lower.", "binding": "It is split into Br (bonded to the surface's Ga) and H (bonded to the surface's O). Within the adsorbate 1 Br–H bond opened.", "energy_from_the_same_zero_eV": {"r²SCAN+rVV10": -2.92, "rev-vdW-DF2": -2.58, "RPBE-D3": -2.45, "HSE06-D3": -2.99, "ωB97M-V": -2.92}}, "log10_of_the_desorption_rate_per_s": {"about": "Only an estimate, which takes the binding energy for the barrier. Its prefactor of 1e15 per second is assumed, and could be off by two or three powers of ten. Each 0.1 eV of error in the energy is about another, and r²SCAN+rVV10 mostly binds too strongly, so the true rate is probably higher, and may lie outside the range. A reaction may come first.", "150 °C": {"r²SCAN+rVV10": 6, "range_over_the_functionals": [6, 9]}, "300 °C": {"r²SCAN+rVV10": 8, "range_over_the_functionals": [8, 10]}}, "in_r²SCAN+rVV10": {"geometry": {"about": "A bond here is a distance within 0.4 Å of the sum of two covalent radii, or 0.3 Å with H.", "binding": "Its Br is bonded to 1 Ga of the surface.", "bonds_to_the_surface": {"adsorbate Br to surface Ga (which had bonds to 3 O)": {"ang": [2.63], "bond_index_ICOBI": [0.41]}}, "height_of_its_lowest_Br_over_the_outermost_O_ang": 1.96, "its_most_changed_bonds_free_and_adsorbed_ang": {"Br–H": [[1.418, 1.432]]}, "largest_move_in_the_slab_but_for_H_ang": {"Ga": 0.23}, "shortest_distance_to_its_periodic_images_ang": 10.99}, "parts_of_the_energy_eV": {"straining_the_slab": 0.11, "straining_the_adsorbate": 0.0, "joining_the_two_in_those_shapes": -0.85}, "rVV10's_term_within_the_whole_eV": -0.17, "bader_charges_e": {"net_on_the_adsorbate's_atoms": 0.11, "at_its_closest_bonds_before_and_after": {"adsorbate Br": [-0.13, -0.05], "surface Ga (which had bonds to 3 O)": [1.85, 1.84]}}, "dipole_of_the_free_adsorbate_debye": 0.83, "shift_of_the_vacuum_level_on_adsorption_eV": -0.57, "vibrations": {"about": "Harmonic and unscaled. The slab is fixed but for atoms bonded to the adsorbate (unless 6.5 or more times as heavy as their partner), so some modes are partly the slab's. The zero-point change is with all of it fixed. The adsorbed list has only modes with over 12% of their kinetic energy on the adsorbate, so it may lack the Br–Ga stretching against the surface, in which mostly the slab's lighter atom moves. Modes against the surface are rough, and those under 100 cm⁻¹ aren't listed.", "free_per_cm": [2640], "adsorbed_per_cm": [2541, 497, 257], "change_of_zero_point_energy_on_adsorption_eV": 0.05}, "structure": {"about": "In Å, from the slab's nearest atom, with z along the outward normal.", "cell_ang": [[11.595, 0.0, 0.0], [-2.913, 11.854, 0.0], [0.0, 0.0, 25.0]], "adsorbate": ["Br 0.43 1.43 2.16", "H 1.01 0.30 2.81"], "nearest_atoms_of_the_slab": ["Ga 0.00 0.00 0.00", "O 1.51 -1.00 0.15", "O -1.21 3.17 0.24", "O 1.41 3.61 0.19", "O -1.59 -0.69 0.20", "O 0.12 1.24 -1.36", "Ga 2.95 2.75 -0.15", "Ga -0.11 3.17 -1.27", "O 4.16 -0.65 0.22", "Ga -2.84 2.74 -0.16"]}}, "orbital_levels_from_the_vacuum_eV": {"about": "A thin slab's edges differ from a thick crystal's, and may be those of either face. An empty level within 1.2 eV of the vacuum is left out.", "r²SCAN+rVV10": {"clean_slab_over_the_whole_zone": {"highest_filled": -6.41, "lowest_empty": -4.49}, "free_adsorbate": {"highest_filled": -7.74}, "with_the_adsorbate_on_the_mesh": {"highest_filled": -5.85, "lowest_empty": -3.91, "shares_of_those_on_the_adsorbate": [0.0, 0.01]}}, "HSE06": {"clean_slab_over_the_whole_zone": {"highest_filled": -7.19, "lowest_empty": -4.08}, "free_adsorbate": {"highest_filled": -8.37}, "with_the_adsorbate_on_the_mesh": {"highest_filled": -6.64, "lowest_empty": -3.52, "shares_of_those_on_the_adsorbate": [0.0, 0.01]}}}, "runs_below": "They are those on the slab with its adsorbate, and any that ran out of memory. The references' had like inputs, and are left out with their warnings. The first steps were stopped after six on purpose, which the DFT code can call a failure.", "run_times": ["search for poses with the learned potential PET-MAD-S 1.6.0 and D3 (122 atoms): 454 s on 16 vCPUs (Intel Xeon).", "r²SCAN+rVV10 first steps from several poses in the DFT code, 4 runs (122 atoms): 99 to 344 s each on 8 vCPUs (AMD EPYC).", "r²SCAN+rVV10 relaxation, 4 runs (122 atoms): 82 to 216 s each on 8 vCPUs (AMD EPYC).", "relaxations with a learned potential, and not DFT (122 atoms): 25 s on one shared H100.", "r²SCAN+rVV10 forces at displaced structures, for vibrations, in the DFT code (122 atoms): 559 s on 8 vCPUs (AMD EPYC).", "r²SCAN+rVV10 single point, 2 runs (122 atoms): 157 to 257 s each on 8 vCPUs (AMD EPYC).", "rev-vdW-DF2 and RPBE single points, 2 runs (122 atoms): 52 to 57 s each on 8 vCPUs (AMD EPYC).", "HSE06 single point, 2 runs (122 atoms): 17 s each on one H200.", "ωB97M-V single point, 2 runs (122 atoms): 19 to 24 s each on one H200."]}